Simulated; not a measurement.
{"property": "core-level binding energies and their shifts (XPS)", "surface": "hydroxylated monoclinic HfO₂(-111), with 2.3 terminal OH and 2.3 bridging OH per nm²", "species": "HCl (hydrogen chloride), adsorbed whole. Its Cl is bonded to 1 Hf of the surface. It donates 1 hydrogen bond.", "structure_from": "r²SCAN+rVV10 in our DFT code relaxed it, after a search with a learned potential. It's the lowest structure found in which the adsorbate stays whole, but the search also met a lower product of a reaction. In that functional it lies at -0.61 eV from the clean slab and the free adsorbate.", "series": ["Core levels after adsorption of the hydrides of Si, P, S and Cl on hydroxylated monoclinic HfO₂(-111), with 2.3 terminal OH and 2.3 bridging OH per nm², changing the element", "Core levels after adsorption of the hydrogen halides on hydroxylated monoclinic HfO₂(-111), with 2.3 terminal OH and 2.3 bridging OH per nm², changing the halogen", "Core levels after adsorption of chlorinating gases on hydroxylated monoclinic HfO₂(-111), with 2.3 terminal OH and 2.3 bridging OH per nm², changing the gas", "Core levels after adsorption of HCl on hydroxylated crystalline oxides, changing the oxide", "Core levels after adsorption of HCl on hydroxylated HfO₂, changing its form and face", "Core levels after adsorption of HCl on the metals, nitrides and oxides that meet in selective deposition, changing the surface", "Core levels after adsorption of HCl on monoclinic HfO₂(-111), changing how the surface is ended"], "slab": "The slab was cut from the bulk crystal, with 3 trilayers, of which the lowest is held. Water was split on it, at places that were sought with the learned potential PET-MAD and ranked in r²SCAN+rVV10. Its back has the same ending, which is held too. Here its cell has 13 H, 78 O, 36 Hf and Cl in all, on 1.31 nm², which makes 0.76 of the added species per nm². A terminal OH can lean over to bridge two Hf at almost no change of energy, so an adsorbate can move it. On the like face of ZrO₂ every OH is bridging.", "definition": "A binding energy is the energy that takes one electron out of that atom's core shell, with the other electrons relaxed and the nuclei held, as in the main line of an X-ray photoelectron spectrum (XPS). It counts from the clean face's vacuum level, with the substrate's own lines held where they are on the clean face, as spectra are aligned in practice. A measured spectrum counts from the sample's Fermi level, and so lies several eV lower, so it's the distances between the lines here, the substrate's included, that compare with one. A shift is this line less the other, so that a positive one is a higher binding energy. Its initial-state part is the change in the depth of the shell's Kohn–Sham level without a hole, and its final-state part is the rest, which is negative where the hole is better screened. Satellites, multiplets and vibrations are left out.", "method": "Plane-wave PAW DFT in VASP 6.6.1, in r²SCAN, HSE06 and PBEsol, all on that one structure, with a cutoff of 450 eV, real-space projectors, Gaussian smearing of 0.05 eV, the Γ point, and the Coulomb kernel cut off across the vacuum. The PAW files are H, O, Hf_sv_GW and Cl_GW. Each energy is the difference of two self-consistent total energies, with and without the hole (ΔSCF). The hole is spherical and has no spin, and the rest of the core is frozen. The runs have no spin. The electron leaves the slab. Our own classical correction turns the thin slab, with a hole in every cell, into a thick solid with one hole. It treats the hole as a charge in a layered dielectric (after Komsa and Pasquarello, Phys. Rev. Lett. 110, 095505, 2013), whose permittivity is the slab's own answer to a field in r²SCAN. With a hole the bands' fillings are held, with few or no empty bands, so VASP's warnings of too few bands and of their order are expected. The energy is minimised until a step gains under 3 meV, or for at most 16 steps (twice, if those still gain over 30), in PBEsol from the ground state's orbitals, and then in each other functional from the last one's. That aims at the state which grows out of the ground state, though where the hole pulls an empty level down, electrons can drift into it. Charges are Bader's, from critic2, and count the hole's own. They're only a rough guide to a shift, since a hole makes its atom's basin swell, and the border between two atoms of one element moves easily. So a species' gain of Bader electrons overstates what the hole draws from the slab, most of all where its atom is bonded to the surface. A bond here is a distance within about 0.4 Å of the sum of two covalent radii.", "scale": "The calculation gives only differences, so each functional is made to match one measured line of each element, which no shift depends on: Cl 2p3/2 at 207.39 eV in HCl gas (as given by Beach, 1985); Hf 4f7/2 at 14.2 eV from the Fermi level in hafnium (as given by the X-Ray Data Booklet), with HSE06 made to match r²SCAN on HfCl4 gas instead; O 1s at 539.9 eV in H2O gas (as given by Ozaki et al., 2016). ", "known_errors": "Our lab check was on OH, water and small molecules on oxides, half of them on TiO₂. r²SCAN missed 14 measured shifts between two lines of one element in one sample by 0.30 eV on average, or 11% of their mean size (HSE06 by 0.31 eV and PBEsol by 0.29 eV), and by 1.1 at most, and had the right sign in 14 of the 14 of 0.2 eV or more. It missed 4 distances between lines of unlike elements by 0.34 eV on average, or 0.16% (HSE06 by 0.26 eV and PBEsol by 0.53 eV), and by 0.5 at most. That met our own marks. It had no case like this one, with such a species on this sort of substrate, so these values' errors may be larger. A transition metal's own line in a compound is less sure: r²SCAN missed 6 measured shifts of Ti, Cr, Fe and Co between gases by 0.45 eV on average, or 18% (HSE06 by 0.30 eV). The scale of Hf is set in a metallic crystal, and carries over to other materials less well. On such scales r²SCAN's binding energies of gases were off from measurements by -0.1 to +0.1 eV for Sn, -1.2 to -0.3 eV for Ti, -1.1 to -0.3 eV for Cr, +0.3 to +0.4 eV for Fe and +0.2 to +0.9 eV for Co (at most 0.3%), and no other element was tested. A distance between such a line and another element's has that error too, and shifts between like compounds should be surer. On the molecules by which we chose the PAW files, r²SCAN's shifts differed on average from those of all-electron PySCF, whose whole core relaxes, by 0.09 eV for Cl (3%; 7 molecules; 0.03 eV in the final-state part alone), 0.04 eV for Hf (2%; 3 molecules; 0.25 eV in the final-state part alone) and 0.03 eV for O (2%; 8 molecules; 0.05 eV in the final-state part alone). In tests on a few insulators and semiconductors, a line moved by 0.03 eV on average and 0.16 at most with the holes twice as far apart, at the same coverage (21 holes, in PBEsol); by 0.03 eV on average and 0.10 at most with a thicker slab (9 holes, in PBEsol); by 0.01 eV on average and 0.08 at most with a finer k-mesh (15 holes, in PBEsol); by 0.03 eV on average and 0.13 at most with a cutoff of 600 eV and exact projectors (9 holes, in r²SCAN). Between our thin slabs of one compound, the distance of the substrate's own lines from each other varies by up to about 0.4 eV (0.7 in SrTiO₃). No shift of a surface species from a free molecule was checked against measurements, and such a one also has the error of the face's vacuum level. The lines are for this coverage, and include the field of the species in the other cells. In three PBEsol tests outside metals, a quarter of the coverage moved a line by 0.14 to 0.37 eV, or 14 to 27% of the species' change to the vacuum level. A line also depends on its structure: bonds 0.02 Å shorter moved one molecule's Hf 4f by 0.22 eV.", "substrate": {"about": "Its own lines are of a hole on one atom near the clean slab's middle, which is only 5 Å under its outermost atoms, moved by their initial-state shifts to the mean of that element's atoms there.", "binding_energy_eV": {"Hf 4f7/2": {"r²SCAN": 21.33, "HSE06": 21.31, "PBEsol": 20.97}, "O 1s": {"r²SCAN": 535.2, "HSE06": 535.2, "PBEsol": 535.35}}, "standard_deviation_of_those_atoms'_levels_in_r²SCAN_eV": {"Hf": 0.05, "O": 0.21}, "electronic_permittivity_in_the_slab's_middle_in_r²SCAN": 4.5, "change_of_the_vacuum_level_from_the_clean_face's_in_r²SCAN_eV": 0.04}, "lines": [{"line": "Cl 2p3/2", "atom": "Cl1", "which_is": "Cl in HCl, bonded to H, and to Hf of the surface", "atoms_like_it_with_itself": 1, "bond_lengths_ang": {"H": [1.32], "surface Hf": [3.02]}, "hydrogen_bonds": ["donated to O, 1.93 Å from the H"], "height_over_the_clean_face's_outermost_heavy_atom_ang": 1.0, "binding_energy_eV": {"r²SCAN": 205.56, "HSE06": 205.59, "PBEsol": 205.45}, "shifts": [{"from": "free HCl's Cl bonded to H", "eV": {"r²SCAN": -1.83, "HSE06": -1.8, "PBEsol": -1.94}, "initial-state_part_in_r²SCAN_eV": 0.17, "final-state_part_in_r²SCAN_eV": -2.0}], "in_r²SCAN": {"bader_charge_without_and_with_the_hole_e": [-0.43, 0.18], "species'_gain_of_bader_electrons_with_the_hole": 0.19, "correction_for_the_hole's_images_already_included_eV": 2.62}}, {"line": "Hf 4f7/2", "atom": "Hf2", "which_is": "surface Hf bonded to 6 O, and to Cl of the species", "atoms_like_it_with_itself": 1, "bond_lengths_ang": {"O": [2.0, 2.11, 2.12, 2.13, 2.16, 2.25], "species Cl": [3.02]}, "height_over_the_clean_face's_outermost_heavy_atom_ang": -1.9, "binding_energy_eV": {"r²SCAN": 21.55, "HSE06": 21.55, "PBEsol": 21.19}, "shifts": [{"from": "the substrate's own line", "eV": {"r²SCAN": 0.22, "HSE06": 0.24, "PBEsol": 0.21}, "initial-state_part_in_r²SCAN_eV": 0.16, "final-state_part_in_r²SCAN_eV": 0.06}], "in_r²SCAN": {"bader_charge_without_and_with_the_hole_e": [2.63, 2.76], "correction_for_the_hole's_images_already_included_eV": 2.24}}], "agreement_of_the_functionals": {"shifts_whose_sign_they_agree_on": 2, "shifts_whose_sign_they_disagree_on": 0, "their_mean_span": "0.08 eV, or 8% of the shifts' mean size"}, "clean_face's_top_atoms'_binding_energies_in_r²SCAN_eV": ["Hf bonded to 7 O, 1.9 Å deep: 21.28", "Hf bonded to 7 O, 2.2 Å deep: 21.59", "Hf bonded to 6 O, 1.9 Å deep: 21.52"], "structure": {"about": "In Å, with z along the outward normal. The atoms with lines are numbered, and the rest of the species and the slab's nearest atoms follow.", "cell_ang": [[11.87, 0.0, 0.0], [-4.945, 11.033, 0.0], [0.0, 0.0, 22.0]], "atoms": ["Cl1 0.00 0.00 0.00", "Hf2 -0.72 -0.64 -2.87", "H 0.62 1.02 -0.56", "O 1.40 2.46 -1.58", "O -0.66 -0.86 -4.85", "O 1.31 -0.07 -2.79", "O -1.95 -2.21 -2.14", "O 0.39 -2.46 -2.96", "O -1.15 1.43 -2.41", "O -2.79 -0.21 -3.62", "H 1.93 3.20 -1.17", "H -2.67 1.07 -0.46", "Hf -0.22 3.31 -2.73", "Hf 2.55 1.50 -3.24", "Hf 2.39 -1.93 -2.93", "Hf -2.44 -0.06 -5.72", "Hf -3.73 -2.18 -3.21", "Hf -0.86 -4.06 -2.68", "O 2.13 -2.53 -1.01", "Hf -3.22 1.76 -2.93"]}, "run_times": ["the ground state of a slab in VASP, in PBEsol and then r²SCAN and then HSE06, with its answer to a field (128 atoms): 3,902 s on 16 vCPUs (AMD EPYC).", "a core hole of a slab in VASP, in PBEsol and then r²SCAN and then HSE06, 2 runs (128 atoms): 2,030 to 2,159 s each on 16 vCPUs (AMD EPYC, Intel Xeon)."]}